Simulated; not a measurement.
{"material": "amorphous Si₁O₁.₇₁N₀.₁₉ on monolayer WSe₂", "family": "amorphous insulators on monolayer channels", "design": {"channel": "WSe2", "host": "Si", "guest": null, "share": 0.3, "nitrogen": 0.1}, "what": "one periodic stack of amorphous Si₁O₁.₇₁N₀.₁₉ and monolayer WSe₂, with two interfaces", "formula": "W12H8N10O85Se24Si48", "method": "A stack is periodic, with one perfect trigonal prismatic sheet of 12 formula units between the two faces of a film of the insulator. The film was melted and quenched alone by the learned potential PET-MAD, with every mass set to 25 u, and four hydrogens on each face, which extra anions balance (two H₂O in an oxide). Restraints kept it within 21 Å, the anions apart, and each hydrogen on an anion near its face. That potential, with D3's dispersion, laid the sheet on the film and set the stack's height. Then r²SCAN+rVV10 relaxed its atoms for up to about eight steps at Γ, and r²SCAN at one other k-point lined up the sheet and the film's middle by the potentials at their atoms. The insulator's edges are medians over 6 cells of the glass alone, which PET-MAD quenched and r²SCAN relaxed. They are from PBE0 with 1/ε∞ of exact exchange, in one snapshot of PET-MAD's zero-point and 300 K vibrations. The sheet is cut from the 2H crystal, as r²SCAN+rVV10 relaxes that. Its edges are the free sheet's in HSE06, each moved as spin–orbit coupling moves r²SCAN's. The code is our DFT code, but for the crystal, the spin–orbit shifts and the glass's ε∞, which are VASP's.", "check_against_measurements": {"summary": "This method failed its check, against 20 barriers for holes by photoemission on MoS₂ and WS₂ of one or more layers. A change of insulator was 1.31 eV off (root mean square), where 0.5 was allowed and predicting no change gives 1.28. The values were 1.0 eV off, and the worst, one each of TiO₂ and ZnO, 2.5 eV. Three changes of channel on silica were 0.95 eV off, against 0.57. Six conduction edges by internal photoemission were from 0.4 eV too low to 1.4 eV too high. These figures are from before hydrogen was tethered to the anions in the melt. The channel's gap, which the barrier for electrons subtracts, is unchecked, as are the density, the permittivity and the bonds.", "properties": {}}, "caveats": ["The barriers rest on the dipoles of the film's faces, which the potential and the assumed amount of hydrogen set, and the standard errors leave that out. The potential feels no long-range field, and nothing keeps a film unpolarised. So a stack's barriers are for the film's middle, between faces whose own can differ by 2 eV. An insulator that is grown on a sheet may meet it quite differently, and its screening of the sheet's gap isn't included.", "A stack has a gap if r²SCAN gives it over 0.3 eV at its one k-point. The others are averaged in, and the mean is unsound if they are the majority.", "By our own rule, a cell is partly crystallised if its cations' strongest Bragg peak is over half a perfect crystal's. Glassy ones have 0.15 to 0.4 of it, and some lie between.", "The hybrid's gaps of these glasses can miss those of real films by about 2 eV either way. Silica's is 9.9 eV against a measured 8.9 (Afanas'ev and Stesmans, 2000).", "The quick quench leaves defects in some films, such as molecules of water, or silicon with under four anions."], "against_photoemission": "This very pair wasn't compared. In the check's SiO₂ on multilayer WSe₂, the insulator's conduction edge over the channel's valence edge is 0.41 eV below one group's measured value. Nitrogen moves the valence edge, and this design may miss by another amount.", "this_stack": {"electron_barrier_ev": 2.219, "hole_barrier_ev": 4.565, "r2scan_gap_at_one_k_point_ev": 2.284}, "mean_of_all_stacks": {"electron_barrier_ev": 2.07, "hole_barrier_ev": 4.713, "percent_with_a_gap": 100.0}, "partly_crystallised": false, "strongest_bragg_peak_of_the_cations": 0.199, "closest_pair_across_without_hydrogen": {"atoms": "Se–O", "angstrom": 3.03}, "hydrogens_on_no_anion": 0, "oxygens_with_two_or_more_hydrogens": 0, "silicons_with_under_four_anions": 3, "quench_ps": 14.1, "structure_from_learned_potential": {"lattice_angstrom": [[11.424, 0.0, 0.0], [-5.712, 9.894, 0.0], [0.0, 0.0, 27.091]], "sites_fractional": [["W", 0.156, 0.6593, 0.0603], ["Se", 0.8236, 0.3264, 0.9989], ["Se", 0.8227, 0.3277, 0.1213], ["W", 0.3231, 0.9939, 0.06], ["Se", 0.9908, 0.6606, 0.9985], ["Se", 0.9892, 0.66, 0.1212], ["W", 0.1563, 0.16, 0.0606], ["Se", 0.8222, 0.8265, 0.9987], ["Se", 0.8232, 0.8262, 0.1222], ["W", 0.3224, 0.4928, 0.0612], ["Se", 0.989, 0.1593, 0.9997], ["Se", 0.9896, 0.1597, 0.1218], ["W", 0.4906, 0.8259, 0.0609], ["Se", 0.1569, 0.493, 0.9991], ["Se", 0.1561, 0.4938, 0.1221], ["W", 0.49, 0.3272, 0.0605], ["Se", 0.1563, 0.9937, 0.9988], ["Se", 0.1563, 0.9929, 0.1217], ["W", 0.6567, 0.6601, 0.0606], ["Se", 0.3229, 0.3274, 0.9995], ["Se", 0.3232, 0.326, 0.122], ["W", 0.8225, 0.9924, 0.0608], ["Se", 0.4884, 0.6577, 0.0002], ["Se", 0.4903, 0.6596, 0.1225], ["W", 0.6561, 0.16, 0.0604], ["Se", 0.3238, 0.8259, 0.9991], ["Se", 0.3241, 0.8273, 0.1209], ["W", 0.8234, 0.4942, 0.0598], ["Se", 0.49, 0.1607, 0.9988], ["Se", 0.4892, 0.1599, 0.1213], ["W", 0.9891, 0.8265, 0.0601], ["Se", 0.6561, 0.4937, 0.9986], ["Se", 0.6577, 0.4937, 0.1214], ["W", 0.9902, 0.3271, 0.0606], ["Se", 0.6559, 0.9925, 0.9995], ["Se", 0.6565, 0.9939, 0.1221], ["Si", 0.8583, 0.71, 0.8107], ["N", 0.7634, 0.7872, 0.8291], ["Si", 0.1079, 0.6576, 0.266], ["Si", 0.1311, 0.1927, 0.2689], ["O", 0.1442, 0.3303, 0.2453], ["Si", 0.8823, 0.9172, 0.7911], ["O", 0.6898, 0.6487, 0.406], ["O", 0.6985, 0.6601, 0.672], ["Si", 0.247, 0.1051, 0.416], ["Si", 0.2361, 0.6483, 0.6577], ["O", 0.9021, 0.3617, 0.4023], ["O", 0.3717, 0.6061, 0.356], ["O", 0.9025, 0.5984, 0.6754], ["O", 0.9217, 0.0643, 0.8084], ["O", 0.3573, 0.3657, 0.3524], ["N", 0.5579, 0.1145, 0.6655], ["Si", 0.4188, 0.3876, 0.4684], ["O", 0.421, 0.4212, 0.5266], ["O", 0.8588, 0.4752, 0.589], ["Si", 0.9228, 0.4885, 0.6441], ["O", 0.2996, 0.0631, 0.6473], ["O", 0.774, 0.9968, 0.8847], ["O", 0.4016, 0.6656, 0.2596], ["Si", 0.3074, 0.4368, 0.6667], ["O", 0.5023, 0.3588, 0.2186], ["O", 0.9817, 0.3611, 0.5495], ["O", 0.6619, 0.4296, 0.7028], ["O", 0.1926, 0.2848, 0.7987], ["O", 0.2114, 0.6748, 0.3096], ["Si", 0.9001, 0.446, 0.4495], ["O", 0.1127, 0.0926, 0.3891], ["O", 0.2722, 0.402, 0.6087], ["O", 0.5093, 0.8709, 0.549], ["O", 0.5645, 0.4121, 0.4488], ["O", 0.7864, 0.6996, 0.5874], ["Si", 0.0208, 0.5957, 0.8113], ["Si", 0.6354, 0.9765, 0.4508], ["Si", 0.9825, 0.0615, 0.4225], ["O", 0.0553, 0.5147, 0.4706], ["O", 0.0518, 0.5072, 0.2415], ["O", 0.8819, 0.2283, 0.2312], ["Si", 0.2735, 0.0203, 0.5901], ["O", 0.9359, 0.9767, 0.6473], ["O", 0.7716, 0.0562, 0.4845], ["O", 0.3068, 0.5719, 0.6845], ["O", 0.9898, 0.273, 0.7505], ["Si", 0.892, 0.1308, 0.8558], ["Si", 0.3686, 0.2408, 0.3272], ["O", 0.2046, 0.0881, 0.5557], ["Si", 0.1064, 0.5015, 0.526], ["Si", 0.503, 0.781, 0.5961], ["N", 0.5315, 0.7307, 0.8873], ["O", 0.0384, 0.2208, 0.8816], ["O", 0.9722, 0.081, 0.2754], ["O", 0.8336, 0.3385, 0.667], ["O", 0.6129, 0.823, 0.445], ["O", 0.6469, 0.0272, 0.3935], ["O", 0.7157, 0.0363, 0.2987], ["O", 0.8428, 0.2304, 0.8339], ["O", 0.9774, 0.6638, 0.2868], ["O", 0.7363, 0.2044, 0.7462], ["Si", 0.8127, 0.0016, 0.6277], ["Si", 0.623, 0.9392, 0.3436], ["O", 0.1138, 0.5898, 0.854], ["Si", 0.8657, 0.1399, 0.2827], ["Si", 0.1929, 0.3003, 0.8582], ["O", 0.7383, 0.6165, 0.4984], ["Si", 0.9908, 0.3057, 0.3762], ["O", 0.8251, 0.8682, 0.5199], ["Si", 0.7085, 0.5505, 0.4445], ["O", 0.355, 0.7448, 0.6187], ["O", 0.837, 0.5354, 0.4278], ["Si", 0.401, 0.0818, 0.6935], ["O", 0.3118, 0.968, 0.7347], ["O", 0.1975, 0.319, 0.6996], ["Si", 0.8428, 0.74, 0.5318], ["O", 0.5231, 0.2941, 0.3094], ["Si", 0.4325, 0.9459, 0.5253], ["Si", 0.8254, 0.6199, 0.2705], ["O", 0.0822, 0.5312, 0.643], ["Si", 0.832, 0.3502, 0.5527], ["O", 0.1779, 0.9858, 0.4589], ["N", 0.2593, 0.1777, 0.2799], ["O", 0.2813, 0.2385, 0.8817], ["Si", 0.1323, 0.7733, 0.5419], ["O", 0.6998, 0.219, 0.5764], ["O", 0.255, 0.5172, 0.5305], ["Si", 0.1116, 0.2404, 0.7466], ["O", 0.4661, 0.8593, 0.3273], ["O", 0.3804, 0.4857, 0.4368], ["Si", 0.8751, 0.293, 0.7775], ["O", 0.8433, 0.8925, 0.7335], ["O", 0.9295, 0.1538, 0.3969], ["O", 0.1734, 0.7743, 0.2249], ["O", 0.2738, 0.8488, 0.5105], ["O", 0.6709, 0.8291, 0.3519], ["N", 0.6634, 0.8518, 0.6231], ["Si", 0.7265, 0.1866, 0.6861], ["O", 0.9942, 0.7645, 0.5214], ["Si", 0.5167, 0.3503, 0.6769], ["O", 0.254, 0.4577, 0.8742], ["O", 0.7985, 0.3647, 0.4955], ["Si", 0.0181, 0.3595, 0.2567], ["Si", 0.3654, 0.7015, 0.3136], ["O", 0.4512, 0.4458, 0.6754], ["Si", 0.5581, 0.177, 0.6052], ["N", 0.3003, 0.2249, 0.4621], ["Si", 0.3648, 0.4937, 0.5627], ["N", 0.4314, 0.0612, 0.5671], ["O", 0.9093, 0.6236, 0.8408], ["O", 0.0571, 0.8647, 0.7023], ["O", 0.7912, 0.0976, 0.666], ["O", 0.7988, 0.6357, 0.7586], ["Si", 0.8736, 0.0275, 0.5182], ["O", 0.8699, 0.0749, 0.5743], ["N", 0.0243, 0.0979, 0.4856], ["O", 0.1114, 0.6278, 0.5544], ["O", 0.9893, 0.8641, 0.8008], ["O", 0.2127, 0.7511, 0.6894], ["Si", 0.1748, 0.1002, 0.4981], ["O", 0.866, 0.9054, 0.4169], ["O", 0.9326, 0.4544, 0.7809], ["Si", 0.3146, 0.4611, 0.3825], ["Si", 0.9837, 0.955, 0.7008], ["O", 0.7476, 0.46, 0.2614], ["Si", 0.7085, 0.7975, 0.406], ["O", 0.6164, 0.2069, 0.2353], ["O", 0.431, 0.2263, 0.715], ["O", 0.0797, 0.0898, 0.7323], ["O", 0.5329, 0.3038, 0.6204], ["O", 0.1043, 0.7226, 0.7735], ["O", 0.5174, 0.9992, 0.4742], ["Si", 0.1651, 0.8266, 0.7269], ["O", 0.3491, 0.1324, 0.3714], ["Si", 0.6648, 0.7007, 0.618], ["N", 0.5048, 0.6316, 0.588], ["Si", 0.595, 0.3274, 0.2559], ["O", 0.166, 0.8603, 0.5922], ["O", 0.1514, 0.3932, 0.3862], ["N", 0.9595, 0.2914, 0.3144], ["Si", 0.6842, 0.8329, 0.8708], ["Si", 0.7696, 0.5886, 0.7016], ["O", 0.7671, 0.7123, 0.2639], ["H", 0.4075, 0.3084, 0.2283], ["H", 0.4849, 0.6637, 0.2565], ["H", 0.2535, 0.7901, 0.2073], ["H", 0.7064, 0.2209, 0.2307], ["H", 0.3049, 0.1886, 0.8593], ["H", 0.1648, 0.5427, 0.8556], ["H", 0.4882, 0.7686, 0.9102], ["H", 0.3504, 0.5246, 0.8744]]}, "structure_after_r2scan": {"lattice_angstrom": [[11.424, 0.0, 0.0], [-5.712, 9.894, 0.0], [0.0, 0.0, 27.091]], "sites_fractional": [["W", 0.1388, 0.6428, 0.0601], ["Se", 0.8065, 0.3094, 0.9983], ["Se", 0.8056, 0.3113, 0.1213], ["W", 0.3063, 0.9778, 0.0597], ["Se", 0.9739, 0.6442, 0.9979], ["Se", 0.9718, 0.6435, 0.1215], ["W", 0.1394, 0.143, 0.0603], ["Se", 0.8056, 0.8107, 0.998], ["Se", 0.8064, 0.8099, 0.1217], ["W", 0.3051, 0.4763, 0.0612], ["Se", 0.9726, 0.1433, 0.9991], ["Se", 0.9731, 0.143, 0.1221], ["W", 0.4741, 0.8098, 0.0604], ["Se", 0.1395, 0.4763, 0.9987], ["Se", 0.1386, 0.4769, 0.1224], ["W", 0.4733, 0.3107, 0.0602], ["Se", 0.1397, 0.9776, 0.9981], ["Se", 0.1394, 0.9761, 0.1218], ["W", 0.6397, 0.6435, 0.0599], ["Se", 0.3057, 0.3111, 0.9991], ["Se", 0.3061, 0.3092, 0.1222], ["W", 0.8058, 0.9768, 0.0604], ["Se", 0.4706, 0.6409, 0.9994], ["Se", 0.474, 0.6433, 0.1224], ["W", 0.6388, 0.1434, 0.0602], ["Se", 0.3067, 0.8097, 0.9986], ["Se", 0.3075, 0.8109, 0.1207], ["W", 0.8067, 0.4776, 0.0592], ["Se", 0.473, 0.1444, 0.9982], ["Se", 0.4722, 0.1437, 0.1217], ["W", 0.973, 0.8105, 0.0597], ["Se", 0.6391, 0.477, 0.9979], ["Se", 0.6417, 0.478, 0.121], ["W", 0.973, 0.3102, 0.0605], ["Se", 0.6391, 0.9767, 0.9987], ["Se", 0.6397, 0.9775, 0.1222], ["Si", 0.8684, 0.7109, 0.8111], ["N", 0.782, 0.7932, 0.8328], ["Si", 0.1091, 0.6651, 0.2672], ["Si", 0.1306, 0.1957, 0.2692], ["O", 0.1458, 0.3355, 0.2471], ["Si", 0.8999, 0.9226, 0.7947], ["O", 0.693, 0.6524, 0.4049], ["O", 0.7033, 0.6639, 0.6724], ["Si", 0.2499, 0.1085, 0.4157], ["Si", 0.2396, 0.6509, 0.6568], ["O", 0.906, 0.3649, 0.4039], ["O", 0.3721, 0.6064, 0.3537], ["O", 0.9058, 0.5998, 0.676], ["O", 0.9496, 0.0706, 0.8135], ["O", 0.3587, 0.366, 0.3533], ["N", 0.5592, 0.1156, 0.6657], ["Si", 0.4216, 0.3925, 0.4674], ["O", 0.4244, 0.4258, 0.5257], ["O", 0.8619, 0.477, 0.5898], ["Si", 0.9255, 0.4892, 0.645], ["O", 0.302, 0.067, 0.6472], ["O", 0.7924, 0.0018, 0.8871], ["O", 0.3903, 0.6714, 0.2576], ["Si", 0.3096, 0.4395, 0.6664], ["O", 0.5027, 0.3705, 0.2192], ["O", 0.9852, 0.3642, 0.5499], ["O", 0.6643, 0.4327, 0.7033], ["O", 0.1998, 0.3, 0.7974], ["O", 0.21, 0.6816, 0.3119], ["Si", 0.9029, 0.45, 0.4503], ["O", 0.1145, 0.0941, 0.3895], ["O", 0.2765, 0.4044, 0.6081], ["O", 0.5154, 0.8764, 0.5495], ["O", 0.5675, 0.4162, 0.4482], ["O", 0.789, 0.6987, 0.5874], ["Si", 0.0279, 0.5927, 0.8102], ["Si", 0.6384, 0.9789, 0.4511], ["Si", 0.9845, 0.0649, 0.4225], ["O", 0.0578, 0.5212, 0.4719], ["O", 0.0547, 0.5144, 0.2431], ["O", 0.8842, 0.236, 0.2314], ["Si", 0.2765, 0.0253, 0.5899], ["O", 0.9384, 0.9794, 0.649], ["O", 0.7742, 0.0579, 0.4852], ["O", 0.3132, 0.5774, 0.6836], ["O", 0.983, 0.2577, 0.7492], ["Si", 0.9081, 0.1366, 0.8583], ["Si", 0.369, 0.2418, 0.3265], ["O", 0.2087, 0.0947, 0.5556], ["Si", 0.1095, 0.5057, 0.5269], ["Si", 0.5078, 0.7843, 0.596], ["N", 0.5448, 0.7368, 0.8871], ["O", 0.0537, 0.2401, 0.8822], ["O", 0.9711, 0.0863, 0.276], ["O", 0.8351, 0.339, 0.6675], ["O", 0.6159, 0.8252, 0.4452], ["O", 0.6496, 0.0297, 0.3938], ["O", 0.7156, 0.0415, 0.2986], ["O", 0.8461, 0.2225, 0.8334], ["O", 0.9779, 0.6712, 0.2867], ["O", 0.7359, 0.2044, 0.7467], ["Si", 0.8166, 0.0044, 0.6285], ["Si", 0.6249, 0.9427, 0.3434], ["O", 0.1245, 0.5922, 0.8522], ["Si", 0.8654, 0.146, 0.2824], ["Si", 0.2066, 0.3143, 0.8575], ["O", 0.7399, 0.6225, 0.4976], ["Si", 0.9926, 0.3087, 0.3761], ["O", 0.832, 0.8729, 0.5217], ["Si", 0.7111, 0.5549, 0.4439], ["O", 0.3575, 0.7458, 0.617], ["O", 0.8399, 0.5392, 0.4284], ["Si", 0.4023, 0.0834, 0.6936], ["O", 0.3133, 0.9691, 0.7347], ["O", 0.1941, 0.3241, 0.6982], ["Si", 0.846, 0.7421, 0.5319], ["O", 0.5234, 0.2971, 0.3088], ["Si", 0.4361, 0.9488, 0.5256], ["Si", 0.8274, 0.6313, 0.27], ["O", 0.0849, 0.5311, 0.6441], ["Si", 0.835, 0.3524, 0.5534], ["O", 0.1829, 0.991, 0.4595], ["N", 0.2571, 0.1783, 0.2804], ["O", 0.2929, 0.2484, 0.8788], ["Si", 0.1356, 0.7759, 0.5421], ["O", 0.7029, 0.2208, 0.5768], ["O", 0.2582, 0.5215, 0.5307], ["Si", 0.1163, 0.2432, 0.7465], ["O", 0.4677, 0.8613, 0.3279], ["O", 0.3839, 0.4913, 0.436], ["Si", 0.8764, 0.2872, 0.7777], ["O", 0.8553, 0.9038, 0.7373], ["O", 0.931, 0.1561, 0.3967], ["O", 0.1768, 0.7813, 0.2261], ["O", 0.2775, 0.8499, 0.5109], ["O", 0.675, 0.8343, 0.3516], ["N", 0.6682, 0.8537, 0.6229], ["Si", 0.7273, 0.1874, 0.6868], ["O", 0.996, 0.7633, 0.5212], ["Si", 0.5196, 0.3527, 0.6774], ["O", 0.2725, 0.472, 0.873], ["O", 0.8014, 0.368, 0.4963], ["Si", 0.02, 0.366, 0.2573], ["Si", 0.3629, 0.705, 0.3132], ["O", 0.4522, 0.4466, 0.676], ["Si", 0.5611, 0.1791, 0.6056], ["N", 0.3033, 0.2297, 0.4615], ["Si", 0.3685, 0.4971, 0.5623], ["N", 0.434, 0.0641, 0.5672], ["O", 0.9163, 0.6198, 0.8397], ["O", 0.0594, 0.8657, 0.702], ["O", 0.7911, 0.0982, 0.6663], ["O", 0.803, 0.6395, 0.7589], ["Si", 0.8778, 0.0314, 0.5189], ["O", 0.8742, 0.0789, 0.5751], ["N", 0.0273, 0.1023, 0.4857], ["O", 0.1154, 0.6315, 0.5562], ["O", 0.0026, 0.863, 0.8004], ["O", 0.2176, 0.7574, 0.6866], ["Si", 0.1787, 0.1059, 0.4979], ["O", 0.8686, 0.9083, 0.4177], ["O", 0.9404, 0.4496, 0.7807], ["Si", 0.3164, 0.4636, 0.3816], ["Si", 0.9907, 0.9604, 0.7022], ["O", 0.7464, 0.4715, 0.2615], ["Si", 0.7116, 0.8012, 0.4055], ["O", 0.6203, 0.2193, 0.2339], ["O", 0.4339, 0.2281, 0.7152], ["O", 0.095, 0.0957, 0.7322], ["O", 0.5371, 0.3066, 0.6209], ["O", 0.1077, 0.7172, 0.7708], ["O", 0.5204, 0.0017, 0.4744], ["Si", 0.1675, 0.8269, 0.7261], ["O", 0.3512, 0.1338, 0.3711], ["Si", 0.6685, 0.7021, 0.6181], ["N", 0.5084, 0.6344, 0.588], ["Si", 0.5961, 0.3374, 0.2552], ["O", 0.168, 0.8657, 0.5915], ["O", 0.1533, 0.3949, 0.3864], ["N", 0.9585, 0.2964, 0.3149], ["Si", 0.6999, 0.8384, 0.8736], ["Si", 0.7734, 0.5914, 0.7022], ["O", 0.772, 0.7263, 0.2636], ["H", 0.4071, 0.3161, 0.2268], ["H", 0.4706, 0.6673, 0.2501], ["H", 0.2564, 0.7957, 0.2086], ["H", 0.7105, 0.2365, 0.2269], ["H", 0.3116, 0.1938, 0.8569], ["H", 0.1804, 0.5501, 0.8548], ["H", 0.4999, 0.7722, 0.9103], ["H", 0.369, 0.5384, 0.8743]]}, "definitions": "The barrier for holes is the channel's valence edge less the insulator's, and that for electrons is the insulator's conduction edge less the channel's. By our own rule, the glass's valence edge passes over one filled level for every 20 anions, which in oxides usually puts it 0.2 to 0.7 eV under the highest, and with nitrogen can put it further. Its conduction edge passes over up to as many empty levels that are spread over fewer than ten atoms.", "run_times": ["r²SCAN and HSE06 on the channel in our DFT code, 2 runs (3 to 12 atoms): 24 to 45 s each on 16 vCPUs (AMD EPYC, Intel Xeon).", "melt, quench and vibrations of the glass with PET-MAD, 6 runs (119 atoms): 1,652 to 2,579 s each on 4 vCPUs (AMD EPYC).", "r²SCAN relaxation of the glass in our DFT code, 6 runs (119 atoms): 101 to 241 s each on 16 vCPUs (AMD EPYC, Intel Xeon).", "levels of the glass in our DFT code, once with HSE06 and twice with dielectric-dependent PBE0, 6 runs (119 atoms): 208 to 285 s each on 16 vCPUs (AMD EPYC).", "melt and quench of the film with PET-MAD, 16 runs (151 atoms): 2,203 to 2,420 s each on 4 vCPUs (AMD EPYC).", "relaxation of the sheet on the film with PET-MAD and D3, 16 runs (187 atoms): 458 to 989 s each on 4 vCPUs (AMD EPYC).", "r²SCAN+rVV10 relaxation of the stack in our DFT code, 16 runs (187 atoms): 73 to 184 s each on 16 vCPUs (AMD EPYC, Intel Xeon)."]}